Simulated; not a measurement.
{"formula": "RhIrPt", "space_group": "P3m1", "property": "electric field gradients and quadrupole couplings", "method": {"name": "r²SCAN", "program": "dft", "known_error": "These runs use's own PAW data, which differ from the ground state's."}, "notes": ["The gradients are for atoms at rest. Vzz is the tensor's principal value of largest size. A coupling is the size of eQVzz/h, for the isotope's tabulated quadrupole moment Q (Stone, IAEA, INDC(NDS)-0833, 2021).", "Spin–orbit coupling is left out, which can move the gradients at and beside Ir and Pt. In our tests it moved some heavy elements' by next to nothing, and Bi's in Bi₂Se₃ by over half.", "We haven't compared a gradient at Pt with measurement, so the known error doesn't cover it."], "caution": "Some of these results are doubtful; see the notes after them.", "structure": {"cell": {"a": 2.732, "c": 6.687}, "sites": [["Rh", "1a", 0, 0, 0], ["Ir", "1b", "1/3", "2/3", 0.3185], ["Pt", "1c", "2/3", "1/3", 0.6602]], "relaxed_in": "r²SCAN", "starting_structure": "a calculated one from the Alexandria database"}, "values": {"sites": {"Rh": {"Vzz_1e21_V_per_m2": 0.37, "asymmetry": 0.0}, "Ir": {"Vzz_1e21_V_per_m2": 4.51, "asymmetry": 0.0, "Vzz_axis": "along c", "isotope": "191Ir", "quadrupole_coupling_size_MHz": 89.0, "highest_NQR_line_MHz": 44.5}, "Pt": {"Vzz_1e21_V_per_m2": 2.69, "asymmetry": 0.0}}}, "ground_state": {"method": "r²SCAN", "program": "dft", "energy_above_hull_meV_per_atom": 45, "magnetic_order": "none"}, "notes_on_the_results": {"notes": ["By Löwdin's projections in the DFT code, Ir's d orbitals hold 7.85 electrons, and dxy + dx²−y² − (dxz + dyz)/2 − dz² is 0.00, with z along the axis of Vzz. These counts move charge from anions to cations, so they compare only between sites with like neighbours, and to about 0.03 electron. A positive imbalance makes Vzz more positive, but uneven p orbitals, which aren't counted, often outweigh it.", "The gradient at Pt is what is left of large parts that cancel.", "The gradient at Ir is less sure than the known error says.", "At Rh and Pt, a coarser mesh of k-points may change the gradient by up to a quarter, or by 0.04 × 10²¹ V/m² where it is small."]}, "run_times": {"this_property": ["r²SCAN single point with electric field gradients (3 atoms, 24,696 k-points): 3.2 min on 4 vCPUs (Intel Xeon).", "r²SCAN single point with electric field gradients on a coarser k-mesh as a check (3 atoms, 9,000 k-points): 77 s on 4 vCPUs (Intel Xeon).", "r²SCAN single point (3 atoms, 4,608 k-points): 31 s on 4 vCPUs (Intel Xeon).", "Together these used 20 vCPU-minutes."]}}